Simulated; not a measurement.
{"molecule": "TaCl5(C2H4)", "what": "The cross section and rate for the ionisation of pentachloro(ethylene)tantalum by electrons, with its polarisability, in the gas", "formula": "C2H4Cl5Ta", "ligands": {"C2H4": "ethylene"}, "about": "Each species is calculated as one molecule in vacuum, in its lowest form found. Molecules are chosen to fill series, and some have never been made.", "series": ["The ions of MCl5(C2H4), in the gas", "The ions of TaCl5L (L neutral), in the gas"], "method": {"structure": "The lowest form found of the neutral, a singlet, from starts that the learned potential OrbMol-v2 proposed. It was relaxed in ωB97X-D3(BJ), in PySCF.", "cross_section": "The binary-encounter-Bethe (BEB) model of Kim and Rudd (Phys. Rev. A 50, 3954), a formula with no fitted constant, on the binding and kinetic energies of Hartree–Fock orbitals from PySCF 2.15.1. Those are in def2-TZVP. The level with the largest share (97%) of the orbital that ωB97X-D3(BJ)'s ion lacks is moved to ωB97M-V's vertical ionisation energy, as is any that lies above that, and the others keep Hartree–Fock's energies, which are often too deep. The rates depend strongly on those levels, so they're rougher than the peak. It's the total over all the ions that a collision gives, but leaves out excitation followed by autoionisation. Orbitals of like energies are listed together. Atoms beyond Ne have that basis uncontracted, and SBKJC core potentials, after Huo and Kim (Chem. Phys. Lett. 319, 576). Ionisation from those cores is left out.", "on_G₀W₀'s_levels": "The same sum, on ωB97X-D3(BJ)'s orbitals in that basis, with their binding energies from PySCF's G₀W₀ (density-fitted, by analytic continuation), and with no level moved. Each estimates a band of the photoelectron spectrum, without spin–orbit coupling, though beyond about 20 eV a real band often breaks up into satellites. Levels that DFT puts deeper than 40 eV only keep DFT's energies, and are marked so. A level's make-up is Löwdin's, in the free atoms' orbitals.", "dipole_and_polarisability": "ωB97M-V without its VV10 term, in PySCF, with all electrons in x2c-TZVPPall and diffuse functions. The polarisability is the electronic part alone, from the dipole in small static fields."}, "checks_against_measurements": ["On 1 measured peak cross section of a transition metal's compound, BEB on Hartree–Fock's levels is off by 0.30 Å² (2.0%), but that is too few to judge. BEB on G₀W₀'s levels is off by 9.7%.", "The rates, and the cross sections away from the peak, aren't checked.", "On 23 measured first photoelectron bands of transition metals' compounds (mostly closed shells), G₀W₀ is off by a mean of 0.25 eV (2.6%) and at most 0.7 eV, which passes the limit of 5% that was set beforehand. Their deeper levels aren't checked.", "On 16 measured polarisabilities (of hydrides, halides, three metallocenes and OsO4), ωB97M-V is off by a mean of 0.31 Å³ (3.6%), which passes the limit of 6% that was set beforehand, as do its trends. It had no case like this one, so this counts as unchecked."], "vertical_ionisation_energy_eV": {"ωB97M-V": 10.72, "PBE0-D3(BJ)": 10.29, "r²SCAN-D4": 9.99, "B2GP-PLYP-D3(BJ)": 10.7}, "Hartree–Fock_orbitals_[binding_eV,kinetic_eV,electrons]": [[11.4, 27.8, 2, "moved to the ionisation energy"], [11.8, 26.1, 2], [12.6, 24.8, 10], [14.2, 23.6, 6], [14.7, 22.0, 4], [14.7, 25.5, 2], [15.4, 24.1, 2], [15.7, 27.4, 4], [16.2, 22.5, 2], [17.4, 34.5, 2], [19.0, 25.2, 2], [23.0, 33.9, 2], [29.5, 16.0, 6], [29.7, 36.3, 2], [30.1, 18.1, 2], [30.6, 16.2, 2], [53.8, 46.8, 6], [93.0, 36.3, 2], [307.0, 435.9, 4]], "BEB_cross_section_Å²": {"12 eV": 0.175, "15 eV": 2.11, "20 eV": 7.71, "30 eV": 15.5, "50 eV": 21.9, "70 eV": 23.2, "100 eV": 22.5, "200 eV": 17.7, "500 eV": 10.3, "1000 eV": 6.19}, "its_peak": {"eV": 74, "Å²": 23.2}, "BEB_rate_coefficient_for_Maxwellian_electrons_m³_per_s": {"kT = 2 eV": {"value": 3e-16, "with_the_methods'_highest_and_lowest_ionisation_energies": [3e-16, 3.5e-16]}, "kT = 3 eV": {"value": 3.3e-15, "with_the_methods'_highest_and_lowest_ionisation_energies": [3.3e-15, 3.5e-15]}, "kT = 5 eV": {"value": 2.6e-14, "with_the_methods'_highest_and_lowest_ionisation_energies": [2.6e-14, 2.7e-14]}, "kT = 10 eV": {"value": 1.5e-13, "with_the_methods'_highest_and_lowest_ionisation_energies": [1.5e-13, 1.5e-13]}}, "on_G₀W₀'s_levels": {"G₀W₀_levels_[binding_eV,kinetic_eV,electrons,make-up]": [[10.9, 27.6, 4, "74% Cl 3p, 24% C 2p"], [11.6, 25.1, 10, "99% Cl 3p"], [13.0, 24.0, 6, "84% Cl 3p"], [13.5, 22.7, 4, "74% Cl 3p, 24% Ta 5d"], [13.7, 28.4, 2, "38% C 2p, 35% H 1s"], [14.0, 22.0, 2, "55% Cl 3p, 20% Ta 5d"], [14.2, 27.9, 4, "68% Cl 3p, 24% Ta 5d"], [14.8, 22.6, 2, "76% Cl 3p"], [15.9, 34.8, 2, "68% C 2p, 25% H 1s"], [17.4, 25.4, 2, "65% C 2p, 27% H 1s"], [20.6, 34.7, 2, "35% H 1s, 34% C 2s"], [24.6, 16.0, 6, "92% Cl 3s"], [25.5, 16.3, 4, "79% Cl 3s"], [25.5, 38.8, 2, "58% C 2s"], [48.4, 46.6, 6, "98% Ta 5p", "DFT's"], [83.0, 36.7, 2, "98% Ta 5s", "DFT's"], [280.9, 435.4, 4, "99% C 1s", "DFT's"]], "BEB_cross_section_Å²": {"12 eV": 0.471, "15 eV": 3.76, "20 eV": 10.5, "30 eV": 19.3, "50 eV": 26.0, "70 eV": 27.1, "100 eV": 25.9, "200 eV": 20.1, "500 eV": 11.5, "1000 eV": 6.92}, "its_peak": {"eV": 69, "Å²": 27.1}, "BEB_rate_coefficient_for_Maxwellian_electrons_m³_per_s": {"kT = 2 eV": 5e-16, "kT = 3 eV": 4.9e-15, "kT = 5 eV": 3.6e-14, "kT = 10 eV": 1.9e-13}, "agreement": "Its first level, at 10.86 eV, is 1% above ωB97M-V's vertical ionisation energy without its spin–orbit shift. Its peak is 17% above that on Hartree–Fock's levels, and its rate at kT = 3 eV is 51% above theirs."}, "in_ωB97M-V": {"dipole_moment_D": 2.18, "mean_polarisability_Å³": 21.2}, "atoms_in_ωB97X-D3(BJ)_Å": "Ta 0.000 0.000 0.000; Cl -0.272 0.556 -2.159; Cl -1.952 -1.170 0.416; Cl -1.014 1.913 0.838; Cl 1.068 -2.013 -0.442; Cl 2.061 0.947 0.455; C 0.042 -0.137 2.902; C 0.647 -1.270 2.534; H 0.605 0.769 3.087; H -1.028 -0.098 3.069; H 0.089 -2.188 2.388; H 1.722 -1.320 2.407", "run_times": ["ωB97X-D3(BJ) relaxations of a neutral species, with its vibrations, and its single points in four functionals and with spin–orbit coupling, and its ions at that structure, its Hartree–Fock orbitals and its dipole in small fields, in PySCF (12 atoms): 3,014 s on 8 vCPUs (AMD EPYC).", "ωB97X-D3(BJ) single points of a neutral and its cation, with the neutral's Hartree–Fock orbitals and G0W0 levels, in PySCF (12 atoms): 256 s on 8 vCPUs (Intel Xeon)."]}